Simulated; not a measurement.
{"material": "amorphous SiO₂/largely crystalline HfO₂ with an oxide layer of 75% B and 25% Hg", "family": "dipole layers between amorphous silica and largely crystalline hafnia", "design": {"dopant": "Hg", "codopant": "B", "share": 75}, "added_cations_1e14_per_cm2": {"B": 5.44, "Hg": 1.81}, "method": "Learned potentials made this structure. NEP89 quenched the two films, and PET-MAD relaxed them, and then, with every mass set to 25 u, melted the middle of the stack at 5000 K, held it at 3200 K for 4.5 ps, cooled it to 1400 K in 9 ps and then to 100 K, and relaxed it. r²SCAN at 500 eV (PAW, Γ point, dipole correction) then relaxed it for up to 12 steps, towards 0.12 eV/Å. Atoms tagged 0 stayed where the potentials put them, and those tagged 2 moved as one body. The undoped stacks' and crystalline oxides' values were calculated beforehand in the DFT code, with the same PAW files. A threshold shift is the vacuum step of a blank, which is the same stack with a layer of HfO₂, less this stack's.", "check_against_measurements": "This method missed its check: for six elements, differences between mean shifts were 0.32 V off, where 0.25 was allowed and predicting no change gives 0.44. That supports a large change's direction, and not its size. The other quantities are unchecked. No measured shift was compared for B. No measured shift was compared for Hg.", "limits": "There is no silicon channel, gate metal or fixed charge, and the layer was put at the interface by hand. The potentials have no explicit long-range electrostatics. PET-MAD's energies favour large dipoles more than r²SCAN's do, so it probably exaggerates differences between layers. The slab's free faces can set its gap. The melt's height is fixed by an assumed volume for each oxide, which the added thickness mostly repeats.", "note": "This is one small glass. Its step scatters from glass to glass by 0.6 to 1.2 V, depending on the layer, so only the mean of many is a prediction. A state's shares are as the DFT code divides it among the atoms, and another division would give other shares.", "zero_of_the_shifts": "The blank only adds HfO₂ to HfO₂, which should shift nothing, yet its vacuum step lies 0.26 ± 0.05 V from that of the stack with no layer, for an unknown cause. So the zero of these shifts is unsure by about that much, and those from the blank were mostly more negative than the measured ones.", "threshold_shift_of_all_cells_V": {"mean": -0.563, "standard_error": 0.1, "cells": 96, "mean_from_the_stack_with_no_layer": -0.303}, "r2SCAN": {"vacuum_step_hafnia_less_silica_eV": -0.696, "slab_gap_eV": 3.494, "highest_filled_state_shares": {"Si": 0.0, "O": 0.95, "Hf": 0.05, "B": 0.0, "Hg": 0.0}, "lowest_empty_state_shares": {"Si": 0.01, "O": 0.5, "Hf": 0.06, "B": 0.02, "Hg": 0.41}, "threshold_shift_V": -0.92, "largest_force_left_eV_per_angstrom": 0.117, "dopants": {"B": {"effective_coordination_number": 2.92, "oxygen_bond_angstrom": 1.37, "share_of_its_oxygens_on_Si": 0.25, "share_of_its_oxygens_on_Hf": 0.62}, "Hg": {"effective_coordination_number": 2.1, "oxygen_bond_angstrom": 2.03, "share_of_its_oxygens_on_Si": 0.2, "share_of_its_oxygens_on_Hf": 0.6}}, "Si_O_Si_bridges": 44, "oxygens_on_one_Si": 8, "O_O_bonds": 0}, "structure_from_the_learned_potentials": {"cell_angstrom": [10.5, 10.5, 29.0], "elements": "Si O Si O O O O O O Si O O O O Si Si O Si O Si O O O O Si O Si Si O O Si O O Si Si Si O O O Si O Si O O O Si Si Si Si O O O O O O O O O O O Si Si O O Si O O Si O O O O Hf O O O O O O O O O O O Hf Hf Hf O Hf O O O O O Hf Hf O O Hf O Hf O O O Hf O O O O Hf Hf O O Hf O O O O Hf Hf O O Hf Hf O O Hf O O Hf O O O Hf Hf O O O Hf O Hf O Hf O B B B O B B O O O O O O Hg Hg O B O O O", "tags": "1110101011001010111000011000011000001001101011011110011011100010000111001111212221121112122211122121222212112221222121112112111221111221122122221111111111111111111", "positions_angstrom": [[5.536, 1.891, 16.752], [10.328, 1.044, 10.498], [4.018, 9.629, 11.744], [9.895, 1.526, 6.363], [4.641, 4.875, 13.053], [2.95, 8.216, 5.64], [3.427, 9.022, 13.12], [3.954, 6.67, 9.065], [6.222, 2.862, 12.485], [9.949, 1.267, 12.093], [7.539, 0.433, 5.594], [5.524, 9.154, 5.566], [9.202, 10.494, 12.677], [8.316, 4.594, 8.006], [6.767, 8.88, 10.931], [4.426, 3.384, 8.888], [4.206, 4.539, 15.473], [7.23, 4.485, 9.171], [1.939, 2.489, 10.563], [0.412, 2.685, 6.906], [1.203, 8.597, 7.552], [1.874, 0.763, 8.53], [1.94, 2.366, 6.489], [7.318, 5.897, 9.955], [8.107, 6.21, 11.327], [10.326, 4.081, 6.341], [7.068, 9.426, 6.036], [8.041, 10.284, 8.635], [0.317, 2.795, 8.534], [5.959, 8.127, 9.769], [2.379, 1.832, 11.97], [9.375, 7.399, 7.586], [2.1, 6.208, 7.135], [9.219, 7.242, 5.968], [4.06, 9.236, 6.295], [2.875, 1.327, 7.34], [2.016, 5.941, 17.483], [3.12, 4.274, 8.56], [8.546, 5.795, 5.643], [7.653, 3.407, 11.899], [5.648, 9.623, 11.865], [1.636, 7.568, 6.362], [7.649, 7.748, 11.743], [5.764, 4.244, 8.535], [7.594, 3.344, 10.269], [4.725, 3.48, 12.205], [8.265, 1.59, 6.471], [4.45, 8.158, 9.247], [0.564, 6.869, 10.741], [4.543, 3.35, 10.566], [7.667, 10.014, 10.183], [0.289, 7.352, 5.436], [3.415, 0.221, 6.296], [9.71, 6.095, 11.15], [3.562, 8.832, 10.422], [9.588, 9.929, 8.3], [7.758, 4.989, 12.35], [3.394, 2.737, 12.83], [8.968, 2.558, 12.334], [7.849, 1.303, 8.05], [10.303, 8.498, 8.349], [2.657, 5.803, 8.609], [1.523, 5.996, 9.776], [7.112, 9.356, 7.668], [8.732, 4.411, 6.462], [4.313, 8.902, 7.846], [8.168, 8.371, 5.434], [0.957, 1.712, 9.526], [3.271, 0.541, 11.606], [0.079, 8.164, 9.9], [4.19, 2.051, 7.986], [7.878, 3.098, 5.97], [6.046, 10.457, 19.295], [4.502, 6.744, 17.698], [6.151, 8.555, 19.03], [9.935, 6.048, 17.629], [0.797, 4.195, 23.565], [7.911, 5.592, 15.793], [4.299, 4.195, 23.565], [0.798, 9.444, 23.565], [9.55, 1.786, 21.556], [9.442, 0.431, 17.764], [0.765, 5.711, 19.914], [7.798, 9.443, 23.564], [9.629, 1.587, 19.37], [1.864, 9.629, 18.181], [5.99, 6.665, 19.345], [4.3, 9.443, 23.565], [2.666, 1.98, 19.367], [6.049, 9.761, 21.745], [6.047, 1.788, 21.556], [9.55, 9.76, 21.744], [4.664, 2.73, 17.824], [3.308, 8.699, 19.121], [0.759, 7.215, 16.363], [2.548, 8.293, 23.136], [4.295, 7.003, 23.503], [2.742, 0.247, 14.612], [9.55, 3.044, 23.138], [8.879, 8.677, 18.46], [4.299, 5.628, 22.035], [7.801, 4.194, 23.566], [7.801, 7.002, 23.506], [4.3, 1.754, 23.512], [9.624, 7.067, 19.401], [2.548, 4.513, 21.747], [4.265, 0.678, 19.924], [2.491, 8.362, 16.533], [9.55, 4.508, 21.743], [6.049, 3.043, 23.139], [9.55, 8.293, 23.136], [2.698, 3.899, 18.659], [0.799, 7.002, 23.509], [4.3, 0.381, 22.04], [2.543, 7.039, 21.552], [4.254, 5.792, 19.96], [0.8, 1.753, 23.511], [1.274, 7.314, 12.131], [4.607, 7.843, 15.996], [0.669, 4.348, 18.189], [2.551, 1.791, 21.557], [4.763, 9.715, 15.358], [7.742, 4.229, 17.167], [2.549, 3.045, 23.14], [0.759, 2.814, 19.527], [0.924, 0.377, 19.804], [2.584, 6.898, 19.357], [6.05, 4.511, 21.747], [6.05, 7.036, 21.553], [4.132, 4.688, 17.461], [1.246, 8.94, 13.916], [7.861, 6.061, 19.841], [0.749, 3.543, 16.386], [7.8, 0.378, 22.038], [0.798, 5.63, 22.036], [9.106, 3.364, 18.378], [4.181, 6.673, 14.506], [7.799, 1.752, 23.507], [0.8, 0.381, 22.039], [7.823, 0.638, 19.941], [7.801, 5.628, 22.036], [9.552, 7.036, 21.554], [6.049, 8.294, 23.135], [2.55, 9.765, 21.748], [4.338, 5.326, 14.338], [2.44, 9.564, 13.884], [7.782, 6.945, 15.68], [6.165, 4.943, 18.079], [9.556, 9.579, 17.706], [1.188, 7.567, 13.464], [6.05, 0.541, 17.45], [6.6, 7.581, 15.845], [8.985, 7.637, 15.417], [0.878, 8.072, 19.129], [0.964, 1.547, 12.779], [4.506, 1.565, 15.494], [8.991, 9.186, 14.141], [1.659, 2.008, 15.505], [0.994, 6.68, 14.449], [4.082, 0.324, 15.176], [6.808, 2.775, 16.275], [2.442, 0.965, 17.678], [0.131, 9.146, 16.901]]}, "structure_after_r2SCAN": {"cell_angstrom": [10.5, 10.5, 29.0], "elements": "Si O Si O O O O O O Si O O O O Si Si O Si O Si O O O O Si O Si Si O O Si O O Si Si Si O O O Si O Si O O O Si Si Si Si O O O O O O O O O O O Si Si O O Si O O Si O O O O Hf O O O O O O O O O O O Hf Hf Hf O Hf O O O O O Hf Hf O O Hf O Hf O O O Hf O O O O Hf Hf O O Hf O O O O Hf Hf O O Hf Hf O O Hf O O Hf O O O Hf Hf O O O Hf O Hf O Hf O B B B O B B O O O O O O Hg Hg O B O O O", "tags": "1110101011001010111000011000011000001001101011011110011011100010000111001111212221121112122211122121222212112221222121112112111221111221122122221111111111111111111", "positions_angstrom": [[6.127, 1.677, 16.456], [10.35, 1.034, 10.506], [4.078, 9.58, 11.731], [9.895, 1.526, 6.363], [4.745, 4.836, 12.8], [2.95, 8.216, 5.64], [3.613, 8.841, 13.082], [3.954, 6.67, 9.065], [6.285, 2.756, 12.444], [9.996, 1.267, 12.105], [7.539, 0.433, 5.594], [5.524, 9.154, 5.566], [9.23, 10.535, 12.745], [8.316, 4.594, 8.006], [6.804, 8.86, 10.917], [4.426, 3.384, 8.888], [4.587, 4.381, 15.208], [7.233, 4.476, 9.171], [1.981, 2.449, 10.563], [0.412, 2.685, 6.906], [1.203, 8.597, 7.552], [1.874, 0.763, 8.53], [1.94, 2.366, 6.489], [7.325, 5.883, 9.959], [8.116, 6.183, 11.333], [10.326, 4.081, 6.341], [7.068, 9.426, 6.036], [8.041, 10.284, 8.635], [0.317, 2.795, 8.534], [5.992, 8.111, 9.75], [2.415, 1.784, 11.971], [9.375, 7.399, 7.586], [2.1, 6.208, 7.135], [9.219, 7.242, 5.968], [4.06, 9.236, 6.295], [2.875, 1.327, 7.34], [2.456, 5.618, 17.207], [3.12, 4.274, 8.56], [8.546, 5.795, 5.643], [7.693, 3.374, 11.885], [5.702, 9.651, 11.815], [1.636, 7.568, 6.362], [7.666, 7.724, 11.736], [5.764, 4.244, 8.535], [7.617, 3.333, 10.254], [4.796, 3.366, 12.133], [8.265, 1.59, 6.471], [4.48, 8.147, 9.235], [0.56, 6.855, 10.719], [4.581, 3.213, 10.518], [7.708, 9.995, 10.181], [0.289, 7.352, 5.436], [3.415, 0.221, 6.296], [9.721, 6.075, 11.163], [3.601, 8.831, 10.397], [9.588, 9.929, 8.3], [7.764, 4.954, 12.343], [3.47, 2.669, 12.805], [9.032, 2.57, 12.305], [7.849, 1.303, 8.05], [10.303, 8.498, 8.349], [2.657, 5.803, 8.609], [1.503, 5.976, 9.747], [7.112, 9.356, 7.668], [8.732, 4.411, 6.462], [4.313, 8.902, 7.846], [8.168, 8.371, 5.434], [0.966, 1.71, 9.53], [3.254, 0.448, 11.672], [0.054, 8.15, 9.893], [4.19, 2.051, 7.986], [7.878, 3.098, 5.97], [6.55, 10.169, 18.986], [4.896, 6.472, 17.485], [6.608, 8.262, 18.674], [10.316, 5.695, 17.38], [1.295, 3.856, 23.268], [8.4, 5.372, 15.423], [4.797, 3.856, 23.268], [1.296, 9.105, 23.268], [10.048, 1.447, 21.259], [9.86, 0.193, 17.478], [1.247, 5.401, 19.634], [8.296, 9.104, 23.268], [10.08, 1.317, 19.095], [2.368, 9.354, 17.95], [6.474, 6.37, 19.054], [4.798, 9.105, 23.268], [3.165, 1.682, 19.101], [6.547, 9.422, 21.448], [6.545, 1.449, 21.259], [10.048, 9.422, 21.448], [5.293, 2.519, 17.552], [3.767, 8.402, 18.935], [1.208, 6.976, 16.212], [3.046, 7.954, 22.839], [4.793, 6.664, 23.206], [3.084, 0.079, 14.599], [10.048, 2.705, 22.841], [9.394, 8.414, 18.208], [4.797, 5.29, 21.738], [8.299, 3.855, 23.269], [8.299, 6.663, 23.209], [4.798, 1.415, 23.215], [10.09, 6.768, 19.13], [3.046, 4.174, 21.45], [4.769, 0.377, 19.615], [2.966, 8.108, 16.317], [10.048, 4.169, 21.446], [6.547, 2.704, 22.842], [10.048, 7.954, 22.84], [3.165, 3.542, 18.277], [1.297, 6.663, 23.212], [4.798, 0.043, 21.743], [3.041, 6.7, 21.255], [4.759, 5.419, 19.653], [1.298, 1.414, 23.214], [1.316, 7.353, 12.048], [5.096, 7.66, 15.846], [1.125, 4.041, 17.946], [3.049, 1.452, 21.26], [5.124, 9.526, 15.222], [8.335, 4.043, 16.855], [3.047, 2.706, 22.843], [1.257, 2.484, 19.248], [1.401, 0.032, 19.507], [3.094, 6.573, 19.052], [6.548, 4.172, 21.45], [6.548, 6.698, 21.256], [4.633, 4.409, 17.184], [1.472, 8.825, 13.932], [8.343, 5.766, 19.554], [0.945, 3.296, 16.108], [8.298, 0.04, 21.741], [1.296, 5.292, 21.739], [9.547, 3.09, 18.198], [4.612, 6.576, 14.338], [8.297, 1.413, 23.21], [1.298, 0.042, 21.742], [8.319, 0.306, 19.661], [8.299, 5.289, 21.739], [10.05, 6.697, 21.257], [6.547, 7.955, 22.838], [3.048, 9.426, 21.451], [4.642, 5.235, 14.123], [2.695, 9.398, 13.914], [8.261, 6.727, 15.419], [6.715, 4.761, 17.693], [10.04, 9.344, 17.446], [1.438, 7.476, 13.39], [6.608, 0.309, 17.157], [7.075, 7.354, 15.635], [9.447, 7.458, 15.211], [1.366, 7.659, 18.638], [1.009, 1.521, 12.781], [5.027, 1.38, 15.241], [9.28, 9.106, 14.092], [1.923, 1.724, 15.421], [1.469, 6.494, 14.29], [4.484, 0.16, 15.05], [7.403, 2.56, 15.98], [2.988, 0.678, 17.412], [0.624, 8.96, 16.65]]}, "run_times": ["melt and quench of 2 cells with the learned potential PET-MAD, 64 runs (163 atoms): 2,008 to 6,392 s each on 4 vCPUs (AMD EPYC, Intel Xeon).", "r²SCAN relaxation, 120 runs (163 atoms): 135 to 1,587 s each on 16 vCPUs (AMD EPYC, Intel Xeon).", "HSE06 single point, 3 runs (163 atoms): 745 to 1,022 s each on 16 vCPUs (Intel Xeon)."]}